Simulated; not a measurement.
{"formula": "CoCmO3", "space_group": "R-3c", "property": "Bader charges", "method": {"name": "r²SCAN+U (U = 2.3 eV on Co), with Bader's analysis of the density", "program": "our DFT code", "known_error": "In our tests on over 100 crystals, our DFT code's and VASP's mean charges of an element differed by 0.01 e in the median, and by about 0.3 e at most, in perchlorates, where our DFT code's match a calculation with all the electrons."}, "notes": ["A Bader charge is not an oxidation state: in a salt it's usually smaller, and in an alloy it also counts how the atoms share the space.", "Our own script averages the atoms' charges, and gives any maximum of the density on a bond between two like atoms of a non-metal or metalloid to those atoms.", "The values leave out spin–orbit coupling.", "The remaining notes are on the crystal's structure and ground state.", "Nearly all the compounds of Cm from which the hull is built are copies of like elements' compounds, so a missing competing phase is likelier than usual.", "In our tests on oxides, the gap in r²SCAN with a U missed measured ones by 0.5 eV on average, and was about as often too wide as too narrow.", "With spin–orbit coupling a gap in r²SCAN+U is usually too narrow, so it needn't be nearer the real one than the gap without.", "r²SCAN+U can choose the wrong magnetic order, or give one to a crystal that really has none."], "caution": "The crystal's structure or ground state is in some doubt; see the notes after the results.", "structure": {"cell": {"a": 5.409, "c": 12.743}, "sites": [["Co", "6b", 0, 0, 0], ["Cm", "6a", 0, 0, 0.25], ["O", "18e", 0.4296, 0, 0.25]], "relaxed_in": "r²SCAN+U (U = 2.3 eV on Co)", "starting_structure": "a guess, made by putting other elements into another crystal's structure, with its cell estimated from like compounds, by learned potentials and a fit to DFT's volumes"}, "values": {"mean_charges_e": {"Co": 1.55, "Cm": 2.13, "O": -1.23}, "mean_basin_volumes_Å3": {"Co": 7.0, "Cm": 15.7, "O": 10.4}}, "ground_state": {"method": "r²SCAN+U", "program": "our DFT code", "energy_above_hull_meV_per_atom": 40, "magnetic_order": "antiferromagnetic"}, "notes_on_the_results": {"notes": ["The remaining notes are on the crystal's structure and ground state.", "Another structure of this formula, one built by analogy with a form of NdCoO₃, in space group Pnma, lies 14 meV per atom below the crystal."]}, "run_times": {"this_property": ["Our DFT code, r²SCAN+U single point with Bader charges (10 atoms, 7×7×7 k-mesh, spin-polarised): 1.7 min on 4 vCPUs (Intel Xeon)."]}}